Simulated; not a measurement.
{"formula": "V2RuN", "space_group": "R3m", "property": "orbital make-up of the electronic states", "method": {"name": "r²SCAN, with Löwdin's projections of the states", "program": "our DFT code", "known_error": "In our tests on 61 crystals, our DFT code and VASP agreed within 0.05 eV on a centre and 1 point on a share nine times in ten, but another choice of orbitals often changes a share by 10 to 60% of itself, and typically moves a centre by 0.1 eV, or by 0.3 for an early metal's d and 0.7 for a metal's p."}, "notes": ["Our DFT code projects the states on free atoms' orbitals, made orthogonal by Löwdin's method, and our own script averages over energy, so counts and shares are approximate.", "A shell's centre is the mean energy of the middle 80% of its filled states, over all its element's atoms, and its marks are the means around their 10% and 90% points. Its count includes its share of the bonds, so a formally empty shell has one too.", "What a shell has below the lowest energy that is counted, as in the 2s bands of N, O and F, is left out, so its count can be short.", "Energies are from the Fermi level, and states are counted down to −12 eV. A shell may have gaps between its marks, so its centre is a mean and needn't be a level. Weight in a distant band can pull a mark far out, and the centre too.", "Densities of states are of both spins, and are converged to about 5%, except beside narrow peaks and in dips. Those at the Fermi level are averaged over about 0.1 eV, so beside a steep edge they take in its tail.", "The rest of the states lies in shells that aren't named, such as most elements' outer s, or in no orbital, as between the atoms. Most metals' empty p shells aren't projected on, so their neighbours' counts and shares take in part of that weight."], "values": {"filled_shells": {"V 3d": {"electrons_per_atom": 3.7, "centre_eV": -2.7, "lower_mark_eV": -6.8, "upper_mark_eV": -0.4}, "Ru 4d": {"electrons_per_atom": 7.2, "centre_eV": -2.72, "lower_mark_eV": -4.4, "upper_mark_eV": -1.0}, "N 2p": {"electrons_per_atom": 4.1, "centre_eV": -6.64, "lower_mark_eV": -8.0, "upper_mark_eV": -4.7}}, "states_at_the_fermi_level_per_eV_per_atom": 0.52, "mean_states_per_eV_per_atom_in_ranges_from_the_fermi_level": {"−1.5 to 0 eV": 0.84, "−0.3 to 0 eV": 0.61, "0 to 0.3 eV": 0.55, "0 to 1.5 eV": 0.93}, "shares_at_the_fermi_level_percent": {"V 3d": 66, "Ru 4d": 25, "N 2p": 3, "the rest": 6}, "states_at_the_fermi_level_per_eV_per_atom_of_its_element": {"V 3d": 0.68, "Ru 4d": 0.52, "N 2p": 0.052}}, "structure": {"cell": {"a": 2.823, "c": 19.308}, "sites": [["V", "3a", 0, 0, 0], ["V", "3a", 0, 0, 0.2166], ["Ru", "3a", 0, 0, 0.4392], ["N", "3a", 0, 0, 0.6078]], "relaxed_in": "r²SCAN", "starting_structure": "a calculated one from the Alexandria database"}, "ground_state": {"method": "r²SCAN", "program": "our DFT code", "energy_above_hull_meV_per_atom": 58, "magnetic_order": "none"}, "notes_on_the_results": {"notes": ["Within 1.5 eV of the Fermi level the density of states, per eV and atom and averaged over about 0.1 eV, is highest (1.31) at −1.45 eV. It stays above half of that from −1.73 to −1.02 eV, which reaches beyond those 1.5 eV. Within 1.5 eV of the Fermi level it is lowest (0.50) at +0.05 eV."]}, "run_times": {"this_property": ["Our DFT code, r²SCAN single point with density of states (4 atoms, 15×15×15 k-mesh, 27×27×27 k-mesh for the density of states): 22 s on 16 vCPUs (AMD EPYC)."]}}